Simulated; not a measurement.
{"formula": "K2IrCuH6", "space_group": "P-3m1", "property": "spin–orbit splittings at the band edges", "method": {"name": "r²SCAN with spin–orbit coupling", "program": "dft", "known_error": "In our tests on 11 semiconductors with no atom heavier than tellurium, r²SCAN's split-off energies were typically 5% under the measured ones (in Carrier and Wei, arXiv:cond-mat/0403409), while its gaps are usually too narrow, and its spin splittings have had only one test against measurement (Sakano et al., arXiv:1205.3005)."}, "notes": ["The bands, and so the gap, were made self-consistent with spin–orbit coupling, with no atom moved.", "The crystal has an inversion, which with time reversal keeps every level twofold, so no band's spins are split.", "The remaining notes are on the crystal's structure and ground state.", "The gap in r²SCAN is typically 20 to 30% too narrow, by our tests."], "structure": {"cell": {"a": 5.679, "c": 4.946}, "sites": [["K", "2d", "1/3", "2/3", 0.2369], ["Ir", "1a", 0, 0, 0], ["Cu", "1b", 0, 0, 0.5], ["H", "6i", 0.1371, 0.8629, 0.7954]], "relaxed_in": "r²SCAN", "starting_structure": "a calculated one from the Alexandria database"}, "values": {"r²SCAN_gap_without_the_coupling_eV": 2.03, "r²SCAN_gap_with_the_coupling_eV": 1.96, "valence_top_at": "A", "conduction_bottom_at": "L", "valence_spin_splitting_meV": 0, "valence_spin_splitting_coefficient_α_eV_Å": 0, "conduction_spin_splitting_meV": 0, "conduction_spin_splitting_coefficient_α_eV_Å": 0}, "ground_state": {"method": "r²SCAN", "program": "dft", "energy_above_hull_meV_per_atom": 22, "magnetic_order": "none"}, "notes_on_the_results": {"notes": ["Without the coupling, neither edge is a threefold level that lies clear of the other bands, so no split-off energy is given."]}, "run_times": {"this_property": ["r²SCAN+SOC single point with band energies (10 atoms, 80 k-points, with a search for the band edges over many further k-points): 12 s on 16 vCPUs (Intel Xeon)."]}}